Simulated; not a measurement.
{"formula": "SiO2", "space_group": "P3_221", "property": "point defect", "of": {"defect": "Al on Si's site"}, "method": {"name": "DD-RSH-CAM supercell at one k-point, with the atoms relaxed from where r²SCAN left them after a search in PBEsol, and corrected for its size, with r²SCAN's changes of energy in a larger supercell of 162 atoms", "program": "VASP 6.6.1, with our DFT code for the band gap and the permittivities, and pydefect 0.10.1 for the correction", "known_error": "Four deep acceptors' levels were 0.4 to 1.2 eV deeper than measured; those tests had no larger supercell and no relaxation in the hybrid."}, "notes": ["Charges from +3 to −1 were calculated, in a supercell of 72 atoms whose images lie 9.8 Å apart. There, at one mean-value k-point, away from Γ, VASP relaxed 23 defect structures with PBEsol, and then, with r²SCAN, the best at each charge that the defect held. A relaxation stops, often at its first step in the second functional, once it is predicted to gain under 4 meV more in the first or 8 meV in the second, and that gain is counted. One that runs out of steps may have up to 50 meV left. The size correction (after Kumagai and Oba) uses a static permittivity of 4.4 to 4.6 by axis.", "Each charge's spin was chosen in PBEsol, at a k-point that splits degenerate levels, so a higher one may be the true one. Only the nearest neighbours are listed, so longer bonds may be left out.", "In our tests on nine oxides of Zn, Cd or main-group metals, DD-RSH-CAM's gap was always wider than the measured one, by 0.7 eV on average. So this gap may be too wide, and levels may lie nearer one edge or both than is given.", "The remaining notes are on the crystal's structure and ground state.", "The gap in r²SCAN is typically 20 to 30% too narrow, by our tests."], "caution": "Some of these results are doubtful; see the notes after them.", "structure": {"cell": {"a": 4.923, "c": 5.418}, "sites": [["Si", "3a", 0.4693, 0, "2/3"], ["O", "6c", 0.1448, 0.7315, 0.5483]], "relaxed_in": "r²SCAN", "starting_structure": "a measured one from the Crystallography Open Database"}, "values": {"host_band_gap_eV": 10.94, "stable_charges": [2, 0, -1], "further_charges_may_be_stable": true, "transition_levels": [{"charges": "+2/0", "above_valence_band_eV": 1.61, "below_conduction_band_eV": 9.33}, {"charges": "0/-1", "above_valence_band_eV": 3.59, "below_conduction_band_eV": 7.36}], "capture_of_a_carrier": {"charge_before": 0, "captures": "electron", "zero_phonon_line_eV": 7.36, "relaxation_energy_eV": 1.91, "mean_phonon_energy_meV": 91, "huang_rhys_factor": 20.9, "classical_barrier_to_nonradiative_capture_eV": 3.89, "emission_peak_if_radiative_eV": 5.45, "emission_width_at_300_K_eV": 1.01}}, "ground_state": {"method": "r²SCAN", "program": "our DFT code", "energy_above_hull_meV_per_atom": 0, "magnetic_order": "none"}, "notes_on_the_results": {"notes": ["VASP then relaxed the perfect cell and six of the defect's structures in DD-RSH-CAM, on the same lattice. The perfect cell's atoms moved by up to 0.12 Å, which gained 1.12 eV, and the defect's structures were given the same moves beforehand. The valence-band top is the perfect cell's highest level, moved by r²SCAN's step from its k-point to the true top. The gap of 10.94 eV is DD-RSH-CAM's by our DFT code on r²SCAN's structure, plus the 0.09 eV by which relaxing widened it at the cell's k-point. DD-RSH-CAM's share of exact exchange falls from 100% at short range to 42% at long range, which is the inverse of the crystal's electronic permittivity, and is half way between at 0.3 Å.", "With r²SCAN, VASP also relaxed the states that are stable or nearly so in a larger supercell, of 162 atoms whose images lie 13.8 Å apart, and corrected them likewise. That changed their energies by −0.03 eV at 0 and −0.01 eV at −1. DD-RSH-CAM wasn't run in that cell, and its energies at those charges are given the same changes.", "As the Fermi level rises through the gap, the defect's charge goes from +2 to 0, then −1. (+2/0) lies 1.61 eV above the valence-band top and 9.33 eV below the conduction-band bottom. It takes more than one electron at once (negative U), and there the charge +1 lies 0.27 eV higher. (0/−1) lies 3.59 eV above the valence-band top and 7.36 eV below the conduction-band bottom.", "Counting from the valence-band top, the study from r²SCAN's energies, in HSE06's gap of 7.8 eV, has (0/−1) at 2.55 eV. That puts (0/−1) 5.23 eV below HSE06's conduction-band bottom. That study's energy at a charge of 0 isn't plain r²SCAN's, whose self-interaction tends to spread a carrier. The trapped hole's energy is taken from its orbital, as calculated in the same structure without that carrier.", "At a charge of −1, it has 4 O at 1.71 Å, where Si had 4 O at 1.59 Å. At a charge of 0, with one unpaired electron and 88% of the atoms' spin on one O, it has 4 O at 1.67 to 1.90 Å, where Si had 4 O at 1.59 Å. At a charge of +2, with three unpaired electrons and 88% of the atoms' spin on three O, it has 4 O at 1.62 to 1.80 Å, where Si had 4 O at 1.59 Å.", "At a charge of +1 it can rearrange, but the best such structure that was found misses being stable by 0.27 eV where it comes nearest: it has 4 O at 1.63 to 1.82 Å, where Si had 4 O at 1.59 Å, and lies 0.4 Å off the site, and one O atom has moved 0.9 Å off its site.", "The defect's own relaxation in DD-RSH-CAM gained 0.75 eV at +3, 2.16 eV at +2, 2.55 eV at +1, 0.09 eV at 0 and 0.04 eV at −1. With self-interaction taken out, the study in r²SCAN traps a hole 2.55 eV from the valence-band top, at a charge of 0. Methods can differ by half an eV or more on such a carrier, even on one structure.", "At a charge of 0 the defect can capture an electron from the conduction-band bottom, which frees 7.36 eV. The atoms then move, by 1.9 amu^½ Å in mass-weighted distance, and give 1.91 eV to phonons, so the emission peaks at 5.45 eV. Of that relaxation, 0.42 eV is the correction for the cell's size, mostly for the ions' polarisation beyond it. The motion and its forces are only those within the cell. By the forces that set off that motion, the phonons' mean energy is 91 meV, and so the Huang–Rhys factor is 21. That makes the band 0.98 eV wide at half its height in the cold, and 1.01 eV at 300 K. The two states' parabolas cross 3.9 eV up, which is the classical barrier to capture without light. Any error in DD-RSH-CAM's gap passes into these energies. Stiff modes rule the phonons' mean energy, so the Huang–Rhys factor is a lower bound. This hybrid's light wasn't checked against measurement.", "No starting structure put a second hole into the first one's distortion, so a state with two may lie lower than any here, which would deepen its level or add one."]}, "run_times": {"this_property": ["Our DFT code, r²SCAN DFPT permittivity and Born charges with their ground state (9 atoms, 5×5×5 k-mesh, 5×5×5 k-mesh for the density and further k-points of its own for the field's response): 7 s on 4 vCPUs (AMD EPYC 9R45).", "Our DFT code, RPA@r²SCAN dielectric matrix at one q-point with its ground state (9 atoms, 9 k-points, 1,021 empty bands, 150 eV screening cutoff): 10 s on 16 vCPUs (AMD EPYC).", "Our DFT code, DD-RSH-CAM single point (9 atoms, 4×4×4 k-mesh): 12 s on 16 vCPUs (AMD EPYC).", "Our DFT code, DD-RSH-CAM's screened stand-in single point with band energies (9 atoms, 4×4×4 k-mesh, bands at 3 k-points): 17 s on 16 vCPUs (AMD EPYC).", "Our DFT code, r²SCAN single point (9 atoms, 5×5×5 k-mesh): 3 s on 4 vCPUs (AMD EPYC).", "Our DFT code, HSE06 single point with band energies (9 atoms, 4×4×4 k-mesh, bands at 3 k-points): 11 s on 16 vCPUs (AMD EPYC).", "Our DFT code, r²SCAN single point with band energies (9 atoms, 180 k-points, bands at 4 k-points): 4 s on 4 vCPUs (AMD EPYC).", "Our DFT code, r²SCAN DFPT Γ-point phonons, permittivity and Born charges with their ground state (9 atoms, 5×5×5 k-mesh, 5×5×5 k-mesh for the density and further k-points of its own for the field's response): 11 s on 16 vCPUs (AMD EPYC).", "pydefect, finite-size charge corrections, 39 runs: 1 to 3 s each on 4 vCPUs, summing to 87 s.", "Its runs, timed or not, include those on the perfect crystal, and the semilocal search for the defect's structures."]}}